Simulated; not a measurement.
{"formula": "CrNbO4", "space_group": "C2/m", "property": "dielectric response", "method": {"name": "r²SCAN+U (U = 1 eV on Cr) finite displacements for the vibrations and the Born charges, by forces and Berry phases, and HSE06 perturbation theory for the electronic permittivity, at 0 K, in its magnetic order", "program": "dft", "known_error": "In our tests of this method on magnetic insulators in which HSE06 gave a value, most of them with a U, the electronic permittivity was typically 5% from the measured one (12 crystals, whose mean errors reached 10%), and the static one typically 7% (15, many measured at room temperature, whose mean errors reached 21%)."}, "notes": ["The indices and the reflectance, at normal incidence, hold well below the gap and above the vibrations, and the polarisability is by Clausius and Mossotti's relation. A single permittivity is a mean over directions, and the single index and the reflectance follow from the mean electronic permittivity. The principal indices are listed lowest first, and the birefringence is their spread.", "Tensors have x along a and y in the plane of a and b, and a Born tensor is that of the atom at its site's listed position, with a row for each direction of the field. An element's sites are numbered in the structure's order.", "The listed frequencies are harmonic, at Γ and transverse, with each degenerate set given once. Stability away from Γ wasn't calculated.", "The remaining notes are on the crystal's structure and ground state.", "In our tests on oxides, the gap in r²SCAN with a U missed measured ones by 0.5 eV on average, and was about as often too wide as too narrow.", "r²SCAN+U can choose the wrong magnetic order, or give one to a crystal that really has none."], "caution": "Some of these results are doubtful; see the notes after them.", "structure": {"cell": {"a": 12.337, "b": 3.871, "c": 6.605, "beta": 107.78}, "sites": [["Cr", "4i", 0.204, 0, 0.32], ["Nb", "4i", 0.1044, 0, 0.7305], ["O", "4i", 0.0545, 0, 0.3624], ["O", "4i", 0.1423, 0, 0.0143], ["O", "4i", 0.2606, 0, 0.643], ["O", "4i", 0.3631, 0, 0.3008]], "relaxed_in": "r²SCAN+U (U = 1 eV on Cr)", "starting_structure": "a calculated one from the Open Quantum Materials Database"}, "values": {"static_permittivity": 13.1, "electronic_permittivity": 4.53, "ionic_permittivity": 8.58, "refractive_index": 2.13, "principal_refractive_indices": [2.081, 2.135, 2.169], "birefringence": 0.088, "reflectance_below_the_gap": 0.13, "electronic_polarisability_Å3_per_formula_unit": 9.69, "static_permittivity_tensor": [[10.0, 0, 0.9], [0, 18.2, 0], [0.9, 0, 11.1]], "electronic_permittivity_tensor": [[4.38, 0, 0.13], [0, 4.56, 0], [0.13, 0, 4.66]], "born_charges_e": [{"site": "Cr", "mean": 3.6, "tensor": [[3.66, 0, -0.37], [0, 3.4, 0], [-0.07, 0, 3.75]]}, {"site": "Nb", "mean": 5.94, "tensor": [[5.28, 0, 0.89], [0, 6.66, 0], [0.36, 0, 5.89]]}, {"site": "O1", "mean": -2.38, "tensor": [[-4.1, 0, -0.89], [0, -0.88, 0], [-0.82, 0, -2.16]]}, {"site": "O2", "mean": -2.08, "tensor": [[-0.75, 0, -0.15], [0, -0.91, 0], [-0.01, 0, -4.57]]}, {"site": "O3", "mean": -2.38, "tensor": [[-1.94, 0, 0.39], [0, -3.21, 0], [0.42, 0, -1.99]]}, {"site": "O4", "mean": -2.72, "tensor": [[-2.16, 0, 0.13], [0, -5.06, 0], [0.12, 0, -0.92]]}], "infrared_active_frequencies_cm-1": [177, 246, 268, 293, 294, 316, 334, 378, 445, 492, 498, 505, 608, 772, 895], "permittivity_that_each_adds": [1.69, 0.22, 0.01, 0.21, 0.56, 0.25, 0.42, 0.17, 1.23, 2.25, 0.46, 0.35, 0.05, 0.45, 0.26], "other_optical_frequencies_cm-1": [109, 162, 171, 212, 217, 272, 299, 307, 368, 403, 426, 459, 483, 498, 514, 634, 768, 893], "highest_polar_longitudinal_frequency_cm-1": 1001}, "measured": ["Measured on CrNbO4 (P42/mnm): static permittivity 22 (ceramic, at 4 GHz)."], "ground_state": {"method": "r²SCAN+U", "program": "dft", "energy_above_hull_meV_per_atom": 0, "magnetic_order": "antiferromagnetic"}, "notes_on_the_results": {"notes": ["Those differ slightly, which adds to the error of any difference between the runs, and can by itself fail a check.", "Perturbation theory here doesn't take r²SCAN with spin, so the electronic permittivity is HSE06's, on the same structure. The field's k-mesh was a little too coarse. So HSE06's response is corrected by half of the change that PBEsol+U shows from that mesh to a converged one, since HSE06's electronic permittivity changed by about that share in our tests. Uncorrected, the mean electronic permittivity is 4.51.", "Of the 8.58 that the ions add to the mean permittivity, 2.25 comes from the vibration at 492 cm⁻¹ (kinetic energy 80% O and 17% Cr), 1.69 from that at 177 cm⁻¹ (49% Nb, 39% Cr and 12% O) and 1.23 from that at 445 cm⁻¹ (71% O and 26% Cr). The polar vibrations' mean frequency, weighted by what each adds and taken over inverse squares, is 302 cm⁻¹.", "The lowest optical vibration's kinetic energy is 90% Nb, and the highest one's 94% O.", "The structure's symmetry forbids piezoelectricity.", "For comparison, the crystal was relaxed again and calculated wholly in PBEsol, with a U of 2.8 eV on Cr. Its volume there is 0.6% smaller. Its gap on the k-mesh is then 2.19 eV. That gives a mean electronic permittivity of 5.49 and a static one of 13.8, with the lowest vibration at 106 cm⁻¹. That relaxation, and any run in PBEsol with phonons or Berry phases, count in this record's times, but not in its values."]}, "run_times": {"this_property": ["r²SCAN+U finite-difference Γ-point phonons with their ground state (24 atoms, 80 k-points, spin-polarised): 6.3 min on 16 vCPUs (AMD EPYC).", "r²SCAN+U single point with Berry-phase polarisation, 25 runs (24 atoms, 8×8×8 k-mesh, spin-polarised): 40 s to 3.5 min each on 16 vCPUs (AMD EPYC), summing to 59 min.", "HSE06 single point (24 atoms, 25 k-points, spin-polarised): 33 s on 16 vCPUs (AMD EPYC).", "HSE06 DFPT permittivity and Born charges with their ground state (24 atoms, 25 k-points, spin-polarised): 43 min on 32 vCPUs (AMD EPYC).", "PBEsol+U single point (24 atoms, 36 k-points, spin-polarised): 14 s on 4 vCPUs (AMD EPYC).", "PBEsol+U single point, 2 runs (24 atoms, 144 k-points, spin-polarised): 13 to 15 s each on 16 vCPUs (AMD EPYC).", "PBEsol+U single point with band energies, 4 runs (24 atoms, 144 k-points, spin-polarised): from 16 s (bands at 21 k-points) to 28 s (bands at 98 k-points) on 16 vCPUs (AMD EPYC), summing to 91 s.", "PBEsol+U DFPT permittivity and Born charges with their ground state (24 atoms, 25 k-points, spin-polarised): 2.4 min on 16 vCPUs (AMD EPYC).", "PBEsol+U DFPT permittivity and Born charges with their ground state (24 atoms, 80 k-points, further k-points of its own for the field's response, spin-polarised): 86 s on 16 vCPUs (AMD EPYC).", "PBEsol+U relaxation (24 atoms, 36 k-points, spin-polarised, 5 steps): 14 s on 16 vCPUs (AMD EPYC).", "PBEsol+U DFPT Γ-point phonons, permittivity and Born charges with their ground state (24 atoms, 80 k-points, further k-points of its own for the field's response, spin-polarised): 2.7 min on 16 vCPUs (AMD EPYC).", "Together these used 43 vCPU-hours."]}}